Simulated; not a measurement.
{"formula": "InSb3S6", "space_group": "P2_1/m", "property": "point defect", "of": {"defect": "Sb vacancy", "site": ["Sb", "2e", 0.8386, 0.25, 0.9449]}, "method": {"name": "r²SCAN+rVV10 supercell at one k-point, searched from several starting structures in PBEsol, corrected for its size, and set against HSE06's band edges", "program": "VASP 6.6.1, with our DFT code for the band edges and the permittivity, and pydefect 0.10.1 for the correction"}, "notes": ["Charges from +1 to −3 were calculated, in a supercell of 60 atoms whose images lie 11.2 Å apart. There, at one mean-value k-point, away from Γ, VASP relaxed 33 defect structures with PBEsol, and then, with r²SCAN+rVV10, the best at each charge that the defect held. A relaxation stops, often at its first step in the second functional, once it is predicted to gain under 4 meV more in the first or 8 meV in the second, and that gain is counted. One that runs out of steps may have up to 50 meV left. The size correction (after Kumagai and Oba) uses a static permittivity taken as 11 to 39 by axis. In our DFT code's perturbation theory with r²SCAN a polar vibration is too near zero in frequency to fix the permittivity, and that vibration is taken as real and very soft. Of three sites it is on the one that is lowest at a charge of −3, by 0.19 and 0.33 eV in PBEsol. Its other charges were started only there, and on another site its levels may differ.", "Only the nearest neighbours are listed, so longer bonds may be left out.", "The remaining notes are on the crystal's structure and ground state.", "The gap in r²SCAN+rVV10 is typically 20 to 30% too narrow, by our tests."], "caution": "Some of these results are doubtful; see the notes after them.", "values": {"stable_charges": null, "transition_levels": null, "formation_energy_with_fermi_level_at_valence_band_top_eV": null, "formation_energy_with_fermi_level_in_mid_gap_eV": null}, "structure": {"cell": {"a": 12.281, "b": 3.746, "c": 12.401, "beta": 104.09}, "sites": [["In", "2e", 0.055, 0.25, 0.2737], ["Sb", "2e", 0.2428, 0.25, 0.5917], ["Sb", "2e", 0.5589, 0.25, 0.1437], ["Sb", "2e", 0.8386, 0.25, 0.9449], ["S", "2e", 0.0228, 0.25, 0.8869], ["S", "2e", 0.2344, 0.25, 0.1989], ["S", "2e", 0.2786, 0.25, 0.8033], ["S", "2e", 0.5981, 0.25, 0.9575], ["S", "2e", 0.6254, 0.25, 0.4225], ["S", "2e", 0.9477, 0.25, 0.5994]], "relaxed_in": "r²SCAN+rVV10", "starting_structure": "a calculated one from the Alexandria database"}, "ground_state": {"method": "r²SCAN+rVV10", "program": "our DFT code", "energy_above_hull_meV_per_atom": 104, "magnetic_order": "none"}, "notes_on_the_results": {"notes": ["The band edges are HSE06's, by our DFT code, 1.8 eV apart. Aligned by the mean electrostatic potential, HSE06's valence-band top lies 0.25 eV below r²SCAN+rVV10's, and its conduction-band bottom 0.23 eV above r²SCAN+rVV10's, whose gap is 1.28 eV with the supercell's settings. These values leave out spin–orbit coupling, which narrows the ground state's gap by 0.03 eV. Unless it is said below, a deep level stays put while those edges move, so its depth changes by that edge's shift.", "The defect's levels aren't settled, since at a charge of +1 and 0 the whole cell rearranged. Started from the same rearrangement, the perfect supercell falls by 0.77 eV in PBEsol, so at the search's rough settings the crystal itself isn't stable.", "The study goes on without counting those runs of the defect, so none of the numbers below is settled. That leaves no calculated state at a charge of 0, though one there may be stable. It may lie far lower, so any formation energy below may be far too high, and any charge beyond those that were calculated is a guess. As the Fermi level rises through the gap, the defect's charge goes from +1 to −1, then −3. (+1/−1) isn't settled: at a charge of 0, a state that holds its hole may be missing. Whatever that state's energy, the charges +1 and −1 cross 0.37 eV above the valence-band top and 1.39 eV below the conduction-band bottom, so the acceptor level is at least that deep. The charge of +1 may not be stable at all, since the state at a charge of 0 may lie lower. (−1/−3) lies 0.84 eV above the valence-band top and 0.91 eV below the conduction-band bottom. It takes more than one electron at once (negative U), and there the charge −2 lies 0.51 eV higher with its hole self-trapped (and its self-interaction taken out).", "At a charge of −3, its 6 nearest S (at first 2.54 to 3.00 Å away) move by up to 0.3 Å outwards and 0.2 Å inwards. At a charge of −1, its 6 nearest S (at first 2.54 to 3.00 Å away) move by up to 0.3 Å outwards and 0.8 Å inwards, and two S have formed a bond of 2.05 Å. At a charge of +1, one S atom nearby moves 2.2 Å, into the empty site, and then has 2 S at 2.10 Å.", "Formation energy, not settled: 0.42 eV with the Fermi level in mid-gap (0.63 eV at the valence-band top and −2.22 eV at the conduction-band bottom), under the conditions of growth that favour the defect most, with a chemical potential, counted from the element at 0 K, of −0.80 eV for Sb, in equilibrium with elemental S and solid Sb₂S₃ from the Materials Project. Under the conditions that favour it least, it costs 0.80 eV more. Where the energy is below zero, the defect would form until it had moved the Fermi level. These energies put the crystal 104 meV per atom above its competing phases of other formulas, so it is taken as level with them, which narrows the chemical potentials' range or fixes them.", "At a charge of +1 and −1 at least one starting structure didn't settle, or rearranged the whole cell, and is left out. At a charge of −1 or above, the vacancy's holes can bond the anions around it in many ways. So further starting structures brought those anions together, or moved one towards the empty site. The most promising new structures, if any, were also relaxed in r²SCAN+rVV10, and count where it finds them clearly lower. A still lower one isn't ruled out.", "These further numbers aren't settled. States at a charge of +1 and 0 aren't counted, since the whole cell rearranged. If they are counted, then by r²SCAN+rVV10's own states, at +1, 0, −1, −2 and −3, without the trapped one, (0/−1) lies 0.20 eV inside the valence band, (+1/−1) lies 0.53 eV above the valence-band top and the uncounted state at a charge of 0 misses being stable by 0.73 eV. A rearranged cell's energy may include the 0.77 eV that the perfect supercell gains too. The distortion that traps the hole costs 0.56 eV, so that its light would peak at 0.86 eV."], "on_the_method": {"known_error": "This sort of defect wasn't checked systematically, but donors' levels deeper than 0.1 eV were 0.4 eV from measured ones on average, and anion vacancies' 0.6 eV; formation energies were 0.5 eV off for Schottky and Frenkel pairs, nearly all in halides, and a like calculation of neutral oxygen vacancies was 0.8 eV off."}}, "run_times": {"this_property": ["Our DFT code, r²SCAN single point (20 atoms, 18 k-points): 16 s on 4 vCPUs (AMD EPYC).", "Our DFT code, r²SCAN single point (20 atoms, 72 k-points): 11 s on 16 vCPUs (AMD EPYC).", "Our DFT code, r²SCAN single point with band energies, 3 runs (20 atoms, 18 k-points): from 10 s (bands at 26 k-points) to 15 s (bands at 73 k-points) on 16 vCPUs (AMD EPYC), summing to 38 s.", "Our DFT code, HSE06 single point with band energies (20 atoms, 36 k-points, bands at 4 k-points): 33 min on 32 vCPUs (AMD EPYC).", "Our DFT code, r²SCAN single point with band energies (20 atoms, 32 k-points, bands at 4 k-points): 22 s on 4 vCPUs (AMD EPYC).", "Our DFT code, r²SCAN DFPT Γ-point phonons, permittivity and Born charges with their ground state (20 atoms, 36 k-points, further k-points of its own for the field's response): 2.0 min on 16 vCPUs (AMD EPYC).", "Our DFT code, r²SCAN DFPT Γ-point phonons with their ground state (20 atoms, 108 k-points): 2.4 min on 16 vCPUs (AMD EPYC).", "pydefect, finite-size charge corrections, 42 runs: 2 to 4 s each on 4 vCPUs (AMD EPYC), summing to 1.8 min.", "Its runs, timed or not, include those on the perfect crystal, and any on an element, but not those behind its hull of competing phases."]}}